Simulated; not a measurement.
{"step": "SiI(CH3)3* → Si(CH3)3* + I*", "face": "Cu(111)", "about": "Part of a network of reactions for the thermal atomic layer deposition of Cu on itself. The slab was cut from the crystal at rev-vdW-DF2's lattice (a = 3.608 Å), and is 6.2 Å thick, with its lowest 50% of atoms held. In rev-vdW-DF2's tests of this slab with Cl, CO and an adatom, a finer k-mesh than the energies' moved an energy of adsorption by up to 0.02 eV (1.4%), a wider cell (where the site was the same) by 0.03 eV (2.2%), and more held layers by 0.04 eV (3.0%), where the percentages are of those energies' mean size.", "method": "Plane-wave PAW DFT in our DFT code. rev-vdW-DF2 made the structures and vibrations, from starts that learned potentials proposed, and r²SCAN+rVV10, optB88-vdW and RPBE are single points on those structures. optB88-vdW is close kin to rev-vdW-DF2, so their agreement shows little, and RPBE has no dispersion, so it binds large fragments too weakly. A star marks what is adsorbed. Each fragment is alone in its cell on a clean face, where a film that grows is crowded and rough. Energies are electronic, with no zero-point energy unless they say so. The slab is Cu64, with its lowest 32 atoms held, in a cell of 0.90 nm² by 25 Å, with a dipole correction. Its k-mesh is 2×2 shifted for structures and 4×4 shifted for energies, which are extrapolated from a Gaussian smearing of 0.2 eV. Each energy had a search for lower electronic states. rev-vdW-DF2's also tested for a magnet, and the other methods have spin only where it found one. Wavenumbers are with the slab held still, so by the reduced mass the stretch of a bond to one of its atoms is too low, by up to about half where that atom is much the lighter. Reactants and products are each at their lowest found, and apart, from runs that aren't among those timed here. For a metal complex that any cycle doses, a whole silane, H2, O2, O3 and N2O, that is only among the forms in which it lands from the gas. Free molecules and solids were relaxed in rev-vdW-DF2 too, in cells and meshes of their own, and each method has one cutoff for them and the slab. Atoms count as bonded within 1.22 times the sum of their covalent radii plus 0.1 Å, and hollows of different stacking aren't told apart.", "search": "The learned potential PET-MAD began 18 scans and 40 guesses with the bonds half made, and refined the lowest, which it also tried at 24 other places. Another learned potential climbed from 32 copies of the lowest tops. DFT tried 3 of the lowest paths, and a lower one may exist. Moves between sites and conformers are taken to be faster than the step. One calculator jumped between all these structures, which is the likely cause of any warning on its trajectory's energy.", "known_errors": ["Against 15 barriers of small molecules on Ru, Rh, Ir and NiAl, derived from measurements (three are those of functionals that match molecular beams, one of them RPBE), the mean absolute error was 0.41 eV (46% of the mean size) in rev-vdW-DF2, 0.50 (55%) in r²SCAN+rVV10, 0.35 (39%) in optB88-vdW and 0.16 (18%) in RPBE. On average rev-vdW-DF2 put the 7 from the gas 0.56 eV (77%) too low, the 5 splittings on the surface 0.29 eV (31%) too low and the 3 recombinations 0.28 eV (22%) too high. In rev-vdW-DF2, 29 differences between them of over 0.2 eV (0.87 on average) were 58% off, and 86% had the right sign. So rev-vdW-DF2 missed our pass mark (0.2 eV and 25%, with differences under 50% off and 85% right in sign). RPBE met it. Trends between faces are barely tested. No measured case had a halogen, a precursor or a large ligand, or was on Mo or a silicide.", "A random 162 steps were searched again on PET-MAD alone, about three times as hard and from another seed. In rev-vdW-DF2 its top was over 0.1 eV lower (about 14% of a typical barrier) in 24, and that much higher in 11. Only 10 of the lower ones were converged saddles that lead to the products, and those were at most 0.5 eV lower.", "As a test of the program alone, VASP made r²SCAN+rVV10 single points on the same structures for 1099 steps of smaller fragments without spin. Its barriers differed from our DFT code's by a mean 0.004 eV (0.6% of their mean size), and by at most 0.03."], "outcome": "The top is a saddle that was converged on DFT's forces, with a negative curvature along its mode. DFT relaxations from its two sides gave the structures before and after it. Those could stop at 0.05 eV/Å, so either may be a shelf and no true minimum.", "top_above_the_reactants_eV": {"rev-vdW-DF2": 0.7, "r²SCAN+rVV10": 0.65, "optB88-vdW": 0.74, "RPBE": 1.0, "range": "0.35 eV, 45% of their mean size (0.09 eV without RPBE)"}, "top_above_the_free_molecule_eV": {"rev-vdW-DF2": 0.03, "r²SCAN+rVV10": -0.2, "optB88-vdW": -0.03, "RPBE": 1.26, "range": "1.46 eV, 384% of their mean size (0.23 eV without RPBE)", "signs": "differ, but only by RPBE's"}, "reaction_energy_eV": {"rev-vdW-DF2": -0.65, "r²SCAN+rVV10": -0.95, "optB88-vdW": -0.58, "RPBE": -0.23, "range": "0.72 eV, 120% of their mean size (0.37 eV without RPBE)", "signs": "agree"}, "rates": {"about": "By transition-state theory, at kT/h over the highest in free energy of the top and the two sides, with no tunnelling, diffusion or count of equivalent paths. Where two fragments meet, a constant is per site, and is to be multiplied by both coverages. The adsorbate's atoms vibrate harmonically on a rigid slab, with imaginary modes and those under 50 cm⁻¹ raised to that, which understates the entropy of what is loosely bound.", "°C": [200, 300, 400], "forward": {"rev-vdW-DF2_zero_point_change_to_the_top_eV": -0.02, "rev-vdW-DF2_prefactor_over_the_top_at_300_°C_per_s": "1.8e+12", "log10_rate_constant_per_s": {"rev-vdW-DF2": [5.0, 6.3, 7.2], "r²SCAN+rVV10": [5.5, 6.7, 7.5], "optB88-vdW": [4.5, 5.9, 6.8], "RPBE": [1.8, 3.6, 4.9], "range": [3.7, 3.1, 2.6], "range_without_RPBE": [1.0, 0.8, 0.7]}}, "backward": {"rev-vdW-DF2_zero_point_change_to_the_top_eV": 0.0, "rev-vdW-DF2_prefactor_over_the_top_at_300_°C_per_s": "2.6e+12", "log10_rate_constant_per_s": {"rev-vdW-DF2": [-2.0, 0.5, 2.3], "r²SCAN+rVV10": [-4.6, -1.6, 0.5], "optB88-vdW": [-1.6, 0.8, 2.6], "RPBE": [-0.7, 1.6, 3.2], "range": [3.9, 3.2, 2.7], "range_without_RPBE": [3.0, 2.4, 2.1]}}, "from_the_gas": {"about": "Of an ideal gas that is trapped at every collision, and then either leaves or takes this step, on 15 sites a nm².", "collisions_per_site_and_s_at_10_Pa": [5700.0, 5200.0, 4800.0], "log10_chance_per_collision": {"rev-vdW-DF2": [-4.6, -4.4, -4.2], "r²SCAN+rVV10": [-2.2, -2.4, -2.5], "optB88-vdW": [-3.9, -3.8, -3.7], "RPBE": [-17.6, -15.1, -13.4], "range": [15.4, 12.7, 10.9], "range_without_RPBE": [2.4, 2.0, 1.7]}}}, "in_rev-vdW-DF2": {"apart": {"SiI(CH3)3*": "I to 1 Cu", "Si(CH3)3*": "Si to 3 Cu", "I*": "I to 3 Cu"}, "along_the_path": {"before": {"eV_against_the_top_on_the_structures_mesh": -0.68, "parting_Si5–I14_Å": 2.55, "bonded": "I to 1 Cu"}, "top": {"eV_against_the_top_on_the_structures_mesh": 0.0, "parting_Si5–I14_Å": 3.02, "bonded": "I to 3 Cu"}, "after": {"eV_against_the_top_on_the_structures_mesh": -1.38, "parting_Si5–I14_Å": 5.85, "bonded": "Si to 3 Cu; I to 3 Cu"}}, "at_the_top": {"bonds_to_the_slab_Å": {"I14–Cu(s)": [2.64, 2.69, 2.91]}, "own_bonds_Å": {"C1–Si5": 1.88, "Si5–C6": 1.89, "Si5–C10": 1.88, "Si5–I14": 3.02}, "bader_charge_e": -0.0, "bader_charges_e": {"C1": -0.73, "Si5": 2.27, "C6": -0.7, "C10": -0.73, "I14": -0.27}, "work_function_eV": {"clean": 5.02, "with_it": 3.89}, "d_band_centre_of_the_bonded_atoms_when_clean_eV": -2.44, "largest_move_of_a_slab_atom_Å": 0.16, "wavenumbers_cm-1": "113i 25 28 37 45 87 93 120 141 157 185 194 207 217 278 587 650 669 676 720 740 805 826 846 1212 1225 1237 1370 1379 1382 1393 1401 1413 2889 2907 2923 2965 2984 3004 3014 3023 3037", "structure_Å": "C1 0.00 0.00 3.08; H2 0.00 0.50 4.07; H3 -0.31 0.73 2.32; H4 1.03 -0.32 2.86; Si5 -1.19 -1.45 3.23; C6 -0.63 -2.32 4.80; H7 0.35 -2.81 4.68; H8 -1.35 -3.07 5.16; H9 -0.52 -1.55 5.58; C10 -2.98 -0.90 3.38; H11 -3.69 -1.73 3.22; H12 -3.12 -0.52 4.41; H13 -3.21 -0.10 2.67; I14 -1.52 -4.30 2.30; Cu(s) -0.16 -4.62 0.00; Cu(s) -1.46 -2.33 0.15; Cu(s) -2.79 -4.61 0.00"}}, "notes": ["SiI(CH3)3* is taken as it lands from the gas, with no full bond from its Si to the slab. A form with one may be much lower, and may be the one in which it lands on another face.", "In RPBE the reactant lies above the free molecule at this structure, so that method's rates here mean little."], "run_times": ["a search for a fragment's poses with the learned potential PET-MAD (78 atoms): 760 s on 16 vCPUs (Intel Xeon).", "a search for a step's saddles with the learned potential PET-MAD (78 atoms): 1,158 s on 16 vCPUs (AMD EPYC).", "rev-vdW-DF2 search for a saddle and its ends in our DFT code, with the learned potential PET-MAD choosing the steps, 2 runs (78 atoms): 679 to 1,513 s each on 16 vCPUs (AMD EPYC, Intel Xeon).", "rev-vdW-DF2 relaxation of a slab in our DFT code (64 atoms): 33 s on 16 vCPUs (AMD EPYC).", "rev-vdW-DF2 single point on a slab in our DFT code, with a search for lower electronic states, 3 runs (64 to 78 atoms): 22 to 424 s each on 16 vCPUs (AMD EPYC).", "r²SCAN+rVV10 single point on a slab in our DFT code, with a search for lower electronic states, 2 runs (64 to 78 atoms): 210 to 467 s each on 16 vCPUs (AMD EPYC, Intel Xeon).", "optB88-vdW single point on a slab in our DFT code, with a search for lower electronic states, 2 runs (64 to 78 atoms): 73 to 88 s each on 16 vCPUs (AMD EPYC, Intel Xeon).", "RPBE single point on a slab in our DFT code, with a search for lower electronic states, 2 runs (64 to 78 atoms): 50 to 51 s each on 16 vCPUs (AMD EPYC).", "searches for saddles and their ends with a learned potential, and not DFT (78 atoms): 14 s on one shared H100.", "rev-vdW-DF2 force constants of an adsorbate by finite differences in our DFT code, 3 runs (78 atoms): 568 to 3,036 s each on 16 vCPUs (AMD EPYC, Intel Xeon)."]}